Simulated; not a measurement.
{"formula": "ScAl3N4", "space_group": "Cm", "property": "point defect", "of": {"defect": "Al vacancy", "site": ["Al", "2a", 0.2402, 0, 0.8994]}, "method": {"name": "HSE06 supercell at one k-point, with the atoms held where r²SCAN left them after a search in PBEsol, and corrected for its size", "program": "VASP 6.6.1, with our DFT code for the band gap and the permittivities, and pydefect 0.10.1 for the correction", "known_error": "This sort of defect wasn't checked systematically, but donors' levels deeper than 0.1 eV were 0.3 eV from measured ones on average, and anion vacancies' 0.5 eV."}, "notes": ["At a charge of −1 or above, the vacancy's holes can bond the anions around it in many ways. So further starting structures brought those anions together, or moved one towards the empty site. The most promising new structures, if any, were also relaxed in r²SCAN, and count where it finds them clearly lower. A still lower one isn't ruled out.", "Each charge's spin was chosen at a k-point that splits degenerate levels, and in PBEsol unless another came close there, so a higher one may be the true one. Only the nearest neighbours are listed, so longer bonds may be left out.", "The remaining notes are on the crystal's structure and ground state.", "The gap in r²SCAN is typically 20 to 30% too narrow, by our tests."], "caution": "Some of these results are doubtful; see the notes after them.", "values": {"host_band_gap_eV": 5.03, "stable_charges": null, "transition_levels": [{"charges": "+3/+2", "above_valence_band_eV": 1.17, "below_conduction_band_eV": 3.86}, {"charges": "+2/0", "above_valence_band_eV": null, "below_conduction_band_eV": null}, {"charges": "0/-1", "above_valence_band_eV": 1.76, "below_conduction_band_eV": 3.27}, {"charges": "-1/-2", "above_valence_band_eV": 2.1, "below_conduction_band_eV": 2.93}, {"charges": "-2/-3", "above_valence_band_eV": 2.66, "below_conduction_band_eV": 2.36}]}, "structure": {"cell": {"a": 11.564, "b": 3.205, "c": 5.596, "beta": 118.94}, "sites": [["Sc", "2a", 0, 0, 0], ["Al", "2a", 0.2402, 0, 0.8994], ["Al", "2a", 0.4946, 0, 0.4882], ["Al", "2a", 0.7479, 0, 0.4151], ["N", "2a", 0.052, 0, 0.6956], ["N", "2a", 0.3007, 0, 0.2941], ["N", "2a", 0.5628, 0, 0.2479], ["N", "2a", 0.7946, 0, 0.7943]], "relaxed_in": "r²SCAN", "starting_structure": "an ordered model of a disordered alloy, made by putting other elements into a structure from the Materials Project or the Crystallography Open Database and relaxing it with the learned potential PET-OMat"}, "ground_state": {"method": "r²SCAN", "program": "our DFT code", "energy_above_hull_meV_per_atom": 157, "magnetic_order": "none"}, "notes_on_the_results": {"notes": ["Charges from +3 to −3 were calculated, in a supercell of 72 atoms whose images lie 9.6 Å apart. There, at one mean-value k-point, away from Γ, VASP relaxed 51 defect structures with PBEsol, and then, with r²SCAN, the best at each charge that the defect held. A relaxation stops, often at its first step in the second functional, once it is predicted to gain under 4 meV more in the first or 8 meV in the second, and that gain is counted. One that runs out of steps may have up to 50 meV left. The size correction (after Kumagai and Oba) uses a static permittivity of 9.0 to 10.9 by axis. Of three sites it is on the one that is lowest at a charge of −3, by 0.25 and 0.26 eV in PBEsol. Its other charges were started only there, and on another site its levels may differ.", "VASP then ran HSE06 on eight of the defect's structures and on the perfect cell, with the atoms held. Those are the states that were stable in r²SCAN or might become so, and the hybrid hasn't tested any other charge. The valence-band top is the perfect cell's highest level, moved by r²SCAN's step from its k-point to the true top, and the gap of 5.0 eV is HSE06's by our DFT code.", "The study in r²SCAN has these doubts. The closed shell at a charge of +1 came out unstable beside a stable open one, from whose structure it wasn't started. So a lower form or spin of it may have been missed, and its energy and levels aren't settled. With the Fermi level at the valence-band top, Sc on Al's site and a distant vacancy of Sc together cost 1.1 eV less, so there this vacancy may turn into such a pair. With the Fermi level at the valence-band top, N on Al's site and a distant vacancy of N together cost 1.9 eV less, so there this vacancy may turn into such a pair. The hybrid ran only on its structures, so a level beside a charge of +1 isn't settled here either.", "A hybrid can put a charge's structures and spins in another order than r²SCAN does, and tends to favour bonds between anions. So any other one that r²SCAN had relaxed was to be repeated too, if by r²SCAN's differences of energy it would come within 0.2 eV of being stable in HSE06, or within 0.8 eV where it has more such bonds than r²SCAN's choice. None came so near.", "As the Fermi level rises through the gap, the defect's charge seems to go from +3 to +2, then 0, then −1, then −2, then −3. (+3/+2) lies 1.17 eV above the valence-band top and 3.86 eV below the conduction-band bottom. (+2/0) isn't settled, and came out 1.50 eV above the valence-band top and 3.53 eV below the conduction-band bottom. (0/−1) lies 1.76 eV above the valence-band top and 3.27 eV below the conduction-band bottom. (−1/−2) lies 2.10 eV above the valence-band top and 2.93 eV below the conduction-band bottom. (−2/−3) lies 2.66 eV above the valence-band top and 2.36 eV below the conduction-band bottom.", "Counting from the valence-band top, the study from r²SCAN's energies, in the same gap, has (+3/+2) at 1.24 eV; (+2/0) at 1.30 eV; (0/−1) at 1.83 eV; (−1/−2) at 2.28 eV; (−2/−3) at 2.79 eV. Not all of that study's levels are settled.", "At a charge of −3, its 4 nearest N (at first 1.91 to 1.97 Å away) move by 0.3 to 0.5 Å outwards. At a charge of −2, with one unpaired electron and 70% of the atoms' spin on one N, its 4 nearest N (at first 1.91 to 1.97 Å away) move by 0.3 to 0.5 Å outwards. At a charge of −1, with two unpaired electrons and 79% of the atoms' spin on three N, its 4 nearest N (at first 1.91 to 1.97 Å away) move about 0.3 Å outwards. At a charge of 0, with three unpaired electrons and 82% of the atoms' spin on four N, its 4 nearest N (at first 1.91 to 1.97 Å away) move about 0.3 Å outwards. At a charge of +2, with one unpaired electron and 67% of the atoms' spin on one N, one N atom nearby moves 1.9 Å, into the empty site, and then has 2 N at 1.41 to 1.45 Å.", "At a charge of +3, HSE06 leaves a force of 1.4 eV/Å, net of any in the perfect cell, on an atom, so that state might gain up to some tenths of an eV by relaxing.", "HSE06 often makes so wide a gap too narrow, by a few tenths of an eV or, in the widest, by over 2 eV, so levels may lie further from one edge or both than is given, and one just inside the true gap may be missed.", "Separate calculations, on this crystal or similar ones, suggest that, at a charge of +3, +2, +1 or 0, the vacancy may have a lower structure than this search found. So the values that this is estimated to change most aren't given, and others may be off by some tenths of an eV. The other values and notes are for the structures that were found, which may persist behind a barrier that wasn't calculated."]}, "run_times": {"this_property": ["Our DFT code, r²SCAN single point (8 atoms, 96 k-points): 5 s on 4 vCPUs (AMD EPYC).", "Our DFT code, HSE06 single point with band energies (8 atoms, 72 k-points, bands at 6 k-points): 33 s on 16 vCPUs (AMD EPYC).", "Our DFT code, r²SCAN single point with band energies (8 atoms, 225 k-points, bands at 4 k-points): 9 s on 4 vCPUs (AMD EPYC).", "Our DFT code, r²SCAN DFPT Γ-point phonons, permittivity and Born charges with their ground state (8 atoms, 96 k-points, further k-points of its own for the field's response): 12 s on 16 vCPUs (AMD EPYC).", "pydefect, finite-size charge corrections, 70 runs: 2 to 4 s each on 4 vCPUs, summing to 2.6 min.", "Its runs, timed or not, include those on the perfect crystal, and the semilocal search for the defect's structures."]}}